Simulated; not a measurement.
{"formula": "ZnSb", "space_group": "Pbca", "property": "lattice thermal conductivity", "of": {"temperature_K": 300}, "method": {"name": "the phonons' Boltzmann equation with three-phonon, four-phonon and isotope scattering, and wave-like tunnelling between branches, on forces from r²SCAN", "program": "The DFT code, phono3py 4.13 and FourPhonon 1.3, with our own scripts for the force constants", "known_error": "In our test of r²SCAN near 300 K on 7 crystals with such strongly damped phonons, it was typically a factor of 1.4 from the measured value, and mostly too low."}, "notes": ["The conductivity is a mean over directions, for the perfect lattice as it is at 0 K, whether or not that survives to this temperature.", "The force constants were fitted to the forces in 86 randomly displaced supercells, with Born charges found by perturbation theory with r²SCAN.", "The strongest bonds set the cubic forces' share, which says little of a loosely held atom.", "The carriers' medians are weighted by the heat that each mode carries, and that of the free path needn't be the product of the other two. These medians follow whichever modes still carry the heat, so more scattering can raise them.", "Branches are counted from the lowest at each wavevector.", "The phonons' mesh has 441 wavevectors, and a listed mode's share of the heat is that of all its equivalent wavevectors together. The modes nearest Γ also stand for the longer waves that the mesh misses, so their shares, and those of the lowest frequencies, depend on the mesh.", "Tunnelling between branches is in the conductivity, and is left out of the shares of the heat and of the medians.", "The grains' walls are taken to scatter every phonon. The values by axis within one grain have the bulk crystal's tunnelling.", "Wavevectors q are in the reciprocal axes of the conventional cell.", "The values leave out spin–orbit coupling."], "caution": "Some of these results are doubtful; see the notes after them.", "values": {"conductivity_W_per_m_K": 2.6, "conductivity_by_axis_W_per_m_K": {"a": 2.2, "b": 2.8, "c": 2.7}, "isotopically_pure_conductivity_W_per_m_K": 2.6, "conductivity_in_100_nm_grains_W_per_m_K": 1.3, "conductivity_by_axis_within_one_100_nm_grain_W_per_m_K": {"a": 1.3, "b": 1.3, "c": 1.4}, "frequency_below_which_heat_is_carried_in_100_nm_grains_cm-1": {"50%": 36, "90%": 74}, "percent_of_heat_by_the_lowest_three_branches_in_100_nm_grains": 76, "lattice_thermal_diffusivity_mm2_per_s": 1.6, "isochoric_heat_capacity_MJ_per_m3_K": 1.64, "heat_carriers": {"median_free_path_nm": 110, "median_speed_km_per_s": 2.0, "median_lifetime_ps": 39, "percent_of_heat_capacity_that_carries_half_the_heat": 0.3}, "frequency_below_which_heat_is_carried_cm-1": {"50%": 28, "90%": 52}, "percent_of_heat_by_frequency_cm-1": {"0 to 20": 26, "20 to 30": 29, "30 to 40": 20, "40 to 50": 14, "50 to 60": 4, "60 to 70": 1, "70 to 80": 1, "over 80": 4}, "percent_of_heat_by_branch": {"1": 35, "2": 24, "3": 28, "4": 2, "5": 1, "6": 1, "7 to 48": 8}, "modes_that_carry_the_most_heat": [{"branch": 3, "at": "q = (0, 1/7, 0)", "equivalent_wavevectors": 2, "frequency_cm-1": 25, "speed_km_per_s": 4.0, "lifetime_ps": 100, "percent_of_heat": 6.5}, {"branch": 1, "at": "q = (0, 1/7, 1/7)", "equivalent_wavevectors": 4, "frequency_cm-1": 19, "speed_km_per_s": 2.2, "lifetime_ps": 150, "percent_of_heat": 4.3}, {"branch": 3, "at": "q = (0, 0, 1/7)", "equivalent_wavevectors": 2, "frequency_cm-1": 23, "speed_km_per_s": 3.8, "lifetime_ps": 76, "percent_of_heat": 3.9}, {"branch": 3, "at": "q = (0, 1/7, 1/7)", "equivalent_wavevectors": 4, "frequency_cm-1": 32, "speed_km_per_s": 3.5, "lifetime_ps": 47, "percent_of_heat": 3.7}, {"branch": 1, "at": "q = (0, 1/7, 0)", "equivalent_wavevectors": 2, "frequency_cm-1": 11, "speed_km_per_s": 1.7, "lifetime_ps": 310, "percent_of_heat": 3.6}, {"branch": 1, "at": "q = (0, 0, 1/7)", "equivalent_wavevectors": 2, "frequency_cm-1": 11, "speed_km_per_s": 1.9, "lifetime_ps": 270, "percent_of_heat": 3.4}, {"branch": 2, "at": "q = (1/9, 1/7, 1/7)", "equivalent_wavevectors": 8, "frequency_cm-1": 24, "speed_km_per_s": 2.0, "lifetime_ps": 71, "percent_of_heat": 3.2}, {"branch": 3, "at": "q = (1/9, 1/7, 1/7)", "equivalent_wavevectors": 8, "frequency_cm-1": 40, "speed_km_per_s": 3.5, "lifetime_ps": 20, "percent_of_heat": 2.9}], "heat_capacity_weighted_anharmonic_linewidth_percent_of_frequency": 4.6, "cubic_forces_at_classical_thermal_displacements_percent_of_harmonic": 22, "four_phonon_percent_of_heat_carrying_phonons_scattering": 9, "tunnelling_percent_of_conductivity": 6}, "measured": ["The measured thermal conductivity of the lattice is 3.5 W/(m K), at 300 K (quoted by Toher et al., arXiv:1407.7789, 2014).", "Defects scatter too, so a real sample's value tends to lie below a perfect crystal's.", "Measured: thermal conductivity 0.03 W/(cm K) (298 K, conductivity 556 S/cm).", "Measured: thermal conductivity 1.6 W/(m K) (thermoelectric material).", "Measured: thermal conductivity 0.03 W/(cm K) (298 K, electrical conductivity 556 S/cm).", "Measured: thermal conductivity 3.5 W/(m K) (300 K)."], "structure": {"cell": {"a": 6.218, "b": 7.732, "c": 8.136}, "sites": [["Zn", "8c", 0.0366, 0.1041, 0.1267], ["Sb", "8c", 0.1416, 0.5832, 0.8913]], "relaxed_in": "r²SCAN", "starting_structure": "a measured one from the Crystallography Open Database"}, "ground_state": {"method": "r²SCAN", "program": "dft", "energy_above_hull_meV_per_atom": 1, "magnetic_order": "none"}, "notes_on_the_results": {"notes": ["The conductivity would be 10% higher without four-phonon scattering, and unchanged in the relaxation-time approximation.", "Our own correction for the longest sound waves, which phono3py's mesh samples poorly, gives 20% of the conductivity.", "Tunnelling isn't calculated again for the mean values without four-phonon scattering, with one isotope of each element and in grains, but is held at 0.15 W/(m K).", "By the fitted force constants, the lowest optical mode at Γ is 42 cm⁻¹, moving the atoms mostly along c, with 62% of its kinetic energy on Sb and 38% on Zn; and the lowest mode of the waves that double the cell, at q = (0, 1/2, 0), is 32 cm⁻¹, moving the atoms mostly along c, with 65% of its kinetic energy on Sb and 35% on Zn. Under 40 cm⁻¹ the fit can be off by tens of cm⁻¹, and can hide a weak instability.", "At 300 K its phonons are strongly damped. Heat then also shifts their frequencies, which is left out, and can change the value by a third or more.", "A separate calculation of its harmonic spectrum, by frozen waves, found no imaginary mode at its own wavevectors.", "The remaining notes are on the crystal's structure and ground state.", "In r²SCAN, a gap as narrow as this crystal's is often half the real one, or less."]}, "run_times": {"this_property": ["Drawing of randomly displaced supercells: 2 s on 4 vCPUs (AMD EPYC).", "r²SCAN single point, 90 runs: from 11 s (48 atoms, 6 k-points) to 85 s (48 atoms, 2×2×2 k-mesh) on 16 vCPUs (AMD EPYC), summing to 38 min.", "r²SCAN DFPT permittivity and Born charges with their ground state (16 atoms, 96 k-points, 8×8×8 k-mesh for the density and further k-points of its own for the field's response): 5.6 min on 16 vCPUs (AMD EPYC).", "phono3py and FourPhonon, phonon Boltzmann transport with three-phonon scattering and randomly sampled four-phonon processes, after a fit of force constants to given forces (16 atoms, 441 three-phonon q-points): 2.2 min on 16 vCPUs (AMD EPYC).", "Together these used 12 vCPU-hours."]}}